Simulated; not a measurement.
{"subject": "Diffusion of one Mo adatom on Au(111)", "series": ["Adatoms on Au(111), in which the adatom changes", "Mo adatoms on metals' close-packed faces, in which the substrate's metal changes"], "substrate": "The cell has Au₆₄ and one adatom, in 11.60 × 11.60 Å at 60°, and is 22.6 Å high. It was cut from the fcc crystal (a = 4.101 Å in r²SCAN+rVV10), with close-packed rows along x, and its lowest 32 atoms are held. The clean slab was relaxed in each semilocal method, also from one random shake, which found nothing lower by over 0.02 eV. No other reconstruction was tried, whatever the real face does.", "method": {"r²SCAN+rVV10": "Plane-wave PAW in the DFT code, with a cutoff of 450 eV (the middle of a smooth one), 3 × 3 k-points centred on Γ, Gaussian smearing of 0.15 eV extrapolated to zero, and a dipole correction. Spin is collinear, with a free moment. Each site and saddle is converged to 0.03 eV/Å on DFT's own forces, and each saddle's DFT curvature along its path is negative or nearly zero, unless a doubt says otherwise. Forces had an SCF tolerance of 1e-6 eV an atom, which is looser than the default. Each energy had the default, and the program's search for lower electronic states.", "PBEsol": "Converged in the same way at its own lattice constant (-0.4%), with a cutoff of 420 eV. Its points began at r²SCAN+rVV10's, and it had no search of its own for other sites or paths.", "RPBE": "Converged in the same way at its own lattice constant (+2.4%), with a cutoff of 420 eV. Its points began at r²SCAN+rVV10's, and it had no search of its own for other sites or paths.", "search": "The learned potential PET-MAD-S v1.6.0 and then PET-OMat-S v1.0.0, corrected to this case's 30 r²SCAN+rVV10 points, proposed the structures. From 6 unlike places it found 2 sites and traced 2 paths between sites, and 4 exchanges with one surface atom, of which DFT followed the lowest if it came within about 0.6 eV of the hops. Every energy here is DFT's, but which sites a saddle joins, and the stability of each point in other directions, rest on that corrected potential.", "left_out": "The energies have no zero-point or thermal part, and no spin–orbit coupling. The cell is neutral, and the surface has no defects but those named."}, "known_errors": ["Against 87 measured barriers on flat faces, mostly of metals, r²SCAN+rVV10's median error is 26% (0.08 eV), more often too high than too low, which misses our mark of 20%. Between cases that share an adatom or a substrate and differ by over 0.1 eV, it has the right order in 169 of 186 pairs, with a mean error of 47% of the mean difference. The measurements have errors too, and those of different laboratories sometimes differ severalfold. On the 67 that all three have, the median errors are 25% in r²SCAN+rVV10, 26% in PBEsol and 19% in RPBE.", "Against 26 measured adsorption energies of metal atoms, nearly all on metals, r²SCAN+rVV10's median error is 26% (0.53 eV; always guessing the measured median gives 15%), and it binds too strongly in 21. That misses our mark of 10%.", "A harder search from other starts, begun on another potential, was made for 24 random cases of this sort. It changed none of 31 barriers by over 0.03 eV, and 2 more had a value in only one of the searches. Rearranged structures are only met by chance, and it met one over 0.1 eV below the usual search's lowest in 1 of those cases. In one its lowest site was 1.6 eV (20%) higher.", "In 15 random cases on flat metals, two more layers with a finer k-mesh and more vacuum changed barriers by a mean of 0.01 eV (2% of their mean size) and at most 0.03 eV, and adsorption energies by a mean of 0.04 eV (1% or less of their mean size) and at most 0.14 eV. In 1 case the larger cell gave no barrier. In one more the two cells' lowest sites were unlike structures, 2.8 eV apart.", "In 11 random cases on flat metals, a wider cell changed barriers by a mean of 0.01 eV (3% of their mean size) and at most 0.07 eV, and adsorption energies by a mean of 0.04 eV (1% of their mean size) and at most 0.11 eV. In one more the two cells' lowest sites were unlike structures, 1.1 eV apart."], "meanings": "An adsorption energy is from the clean slab and the free atom, and is negative where the atom binds. A barrier for hopping is the highest saddle on the lowest route that was found from the adatom's lowest site to a copy of it, less that site's energy. A structure counts as rearranged, and not as a site, if an atom of the slab has left its place, or if the adatom lies over 2 Å below where it would touch the slab from above (by covalent radii). In an exchange the adatom takes a surface atom's place, and that atom becomes the adatom. Its barrier also counts from the lowest site.", "energies_eV": {"barrier for hopping, in the easiest direction": {"r²SCAN+rVV10": 0.059, "PBEsol": 0.065, "RPBE": 0.044}, "barrier for exchange with a surface atom": {"r²SCAN+rVV10": 0.681, "PBEsol": 0.609, "RPBE": 0.32}, "adsorption energy": {"r²SCAN+rVV10": -2.52, "PBEsol": -2.915, "RPBE": -2.026}, "energy after an exchange, from the adatom's lowest site": {"r²SCAN+rVV10": -1.25}}, "agreement_between_methods": ["The barrier for hopping spans 0.021 eV among these 3 methods, or 38% of their mean size.", "The adsorption energy spans 0.889 eV among these 3 methods, or 36% of their mean size.", "Of the easiest hop and exchange, the easiest hop is lower in r²SCAN+rVV10, PBEsol and RPBE.", "They agree on the sign of each energy that more than one of them gives."], "rates_per_second": {"about": "At 25, 100, 250 and 400 °C, for crossing one copy of that saddle from the site that its barrier counts from, by transition-state theory with no tunnelling or recrossing. Every method takes r²SCAN+rVV10's prefactors, which treat the adatom alone, on a held slab, as a quantum harmonic oscillator. The prefactors haven't been checked against measurements, and an error of 0.1 eV in a barrier changes a rate 49-fold at 25 °C and 5.6-fold at 400 °C.", "hopping, in the easiest direction": {"prefactor": "1.8e12, 1.8e12, 1.8e12, 1.8e12 (from vibrations of 2.3, 2.3 and 4.1 THz at the site, and 3.0 and 4.1 THz across the saddle)", "note": "The barrier is under 3 kT from 25 °C in r²SCAN+rVV10, PBEsol and RPBE. The motion is then no longer by separate hops, and the rate is only a scale.", "r²SCAN+rVV10": "1.8e11, 2.8e11, 4.8e11, 6.4e11", "PBEsol": "1.4e11, 2.3e11, 4.2e11, 5.7e11", "RPBE": "3.2e11, 4.5e11, 6.6e11, 8.2e11", "fastest_over_slowest": "2.3, 1.9, 1.6, 1.4"}, "exchange with a surface atom": {"prefactor": "1.8e12, 1.8e12, 1.8e12, 1.8e12 (assumed to be that for hopping in the easiest direction, so these rates may be tenfold off or more)", "r²SCAN+rVV10": "5.4e0, 1.1e3, 4.8e5, 1.4e7", "PBEsol": "9.0e1, 1.0e4, 2.4e6, 4.9e7", "RPBE": "6.9e6, 8.4e7, 1.5e9, 7.1e9", "fastest_over_slowest": "1.3e6, 7.5e4, 3.0e3, 5.0e2"}}, "routes_in_r²SCAN+rVV10": {"barrier for hopping, in the easiest direction": "Routes of this height span the whole plane. On the corrected potential one of them has 2 moves, of 1.7 and 1.7 Å, and advances by (-1.4, 2.5) Å.", "barrier for exchange with a surface atom": "On the corrected potential the Au atom that is pushed out ends 3.2 Å from where the adatom was."}, "sites_and_saddles_in_r²SCAN+rVV10": {"lowest site": {"place": "an fcc hollow (above no atom of the second layer)", "nearest_neighbours_A": "3 Au at 2.72", "height_over_the_clean_slab's_outermost_atom_A": 2.06, "most_displaced_atom_of_the_slab": "Au, by 0.11 Å", "adatom's_Bader_charge_e": 0.69, "adatom's_Hirshfeld_moment_muB": 4.19, "cell's_moment_muB": 4.38, "change_in_the_work_function_eV": -0.78, "atoms_around_the_adatom_A": "Mo 0.00 0.00 0.00; Au 0.00 1.78 -2.06; Au -1.54 -0.90 -2.06; Au 1.54 -0.90 -2.05; Au 2.90 1.66 -2.04; Au -2.90 1.66 -2.04; Au 0.00 -3.36 -2.04"}, "saddle of the hop": {"energy_over_the_lowest_site_eV": 0.059, "place": "0.2 Å from a bridge", "nearest_neighbours_A": "2 Au at 2.67, 1 Au at 2.95", "height_over_the_clean_slab's_outermost_atom_A": 2.03, "most_displaced_atom_of_the_slab": "Au, by 0.21 Å", "adatom's_Bader_charge_e": 0.69, "adatom's_Hirshfeld_moment_muB": 4.19, "cell's_moment_muB": 4.36, "change_in_the_work_function_eV": -0.75, "adatom's_rough_share_of_the_motion_along_the_path": 0.91, "atoms_around_the_adatom_A": "Mo 0.00 0.00 0.00; Au -0.64 -1.53 -2.10; Au 1.00 1.32 -2.10; Au -1.94 1.12 -1.91; Au 2.26 -1.30 -1.92; Au -3.50 -1.36 -2.02; Au -0.57 3.71 -2.02"}, "saddle of the exchange": {"energy_over_the_lowest_site_eV": 0.681, "nearest_neighbours_A": "1 Au at 2.54, 2 Au at 2.64", "height_over_the_clean_slab's_outermost_atom_A": 1.68, "most_displaced_atom_of_the_slab": "Au, by 1.89 Å, with its neighbours 1 Mo at 2.54, 2 Au at 2.65 Å", "adatom's_Bader_charge_e": 0.85, "adatom's_Hirshfeld_moment_muB": 3.6, "cell's_moment_muB": 3.9, "change_in_the_work_function_eV": -0.37, "adatom's_rough_share_of_the_motion_along_the_path": 0.35, "atoms_around_the_adatom_A": "Mo 0.00 0.00 0.00; Au 0.02 -2.53 -0.18; Au 1.57 1.23 -1.73; Au -1.58 1.21 -1.73; Au 2.73 -1.37 -1.60; Au -2.76 -1.37 -1.62; Au -0.01 0.25 -3.99; Au -0.01 3.66 -1.69"}, "end of the exchange": {"energy_over_the_lowest_site_eV": -1.25, "nearest_neighbours_A": "1 Au at 2.63, 3 Au at 2.83, 2 Au at 2.85, 2 Au at 2.88, 2 Au at 3.01", "height_over_the_clean_slab's_outermost_atom_A": -0.06, "most_displaced_atom_of_the_slab": "Au, by 2.56 Å, with its neighbours 1 Mo at 2.63, 2 Au at 2.73 Å", "place": "in the place of the atom that it pushed out", "adatom's_Bader_charge_e": 1.07, "adatom's_Hirshfeld_moment_muB": 2.57, "cell's_moment_muB": 3.07, "change_in_the_work_function_eV": -0.2, "atoms_around_the_adatom_A": "Mo 0.00 0.00 0.00; Au 0.00 -1.60 2.09; Au 0.00 1.62 -2.32; Au 1.44 2.44 0.10; Au -1.44 2.44 0.10; Au -1.44 -0.88 -2.30; Au 1.44 -0.88 -2.30; Au -2.88 -0.03 0.09; Au 2.88 -0.03 0.09; Au 1.52 -2.59 0.06; Au -1.53 -2.59 0.06; Au -2.90 1.62 -2.32; Au 2.90 1.62 -2.32; Au 0.00 -3.41 -2.31"}, "other site 1": {"energy_over_the_lowest_site_eV": 0.035, "place": "an hcp hollow (above an atom of the second layer)", "nearest_neighbours_A": "3 Au at 2.73", "height_over_the_clean_slab's_outermost_atom_A": 2.07, "most_displaced_atom_of_the_slab": "Au, by 0.11 Å", "adatom's_Bader_charge_e": 0.68, "adatom's_Hirshfeld_moment_muB": 4.23, "cell's_moment_muB": 4.4, "change_in_the_work_function_eV": -0.78, "atoms_around_the_adatom_A": "Mo 0.00 0.00 0.00; Au 1.54 0.89 -2.07; Au -1.54 0.88 -2.07; Au 0.00 -1.78 -2.07; Au 0.00 3.35 -2.05; Au 2.90 -1.68 -2.05; Au -2.90 -1.68 -2.05"}}, "clean_surface": {"work_function_eV": {"r²SCAN+rVV10": 5.18, "PBEsol": 5.23, "RPBE": 4.95}, "top_layer's_d_band_centre_from_the_Fermi_level_eV": {"r²SCAN+rVV10": {"Au": -3.71}}}, "free_atom": {"moment_muB": {"r²SCAN+rVV10": 6.0, "PBEsol": 6.0, "RPBE": 6.0}}, "run_times": ["r²SCAN+rVV10 relaxation of a bulk metal in the DFT code (1 atoms): 8 s on 8 vCPUs (AMD EPYC).", "r²SCAN+rVV10 relaxation of a clean slab (64 atoms): 400 s on 16 vCPUs (AMD EPYC).", "search for sites and paths on the learned potential PET-MAD-S v1.6.0 (65 atoms): 420 s on 8 vCPUs (AMD EPYC).", "r²SCAN+rVV10 single points that steer the search in the DFT code, 11 runs (65 atoms): 79 to 242 s each on 16 vCPUs (AMD EPYC).", "search for sites and paths on the learned potential PET-OMat-S v1.0.0, corrected to the DFT points so far, 5 runs (65 atoms): 149 to 276 s each on 8 vCPUs (AMD EPYC).", "r²SCAN+rVV10 points that settle a minimum, and its search for lower states, in the DFT code, 4 runs (65 atoms): 338 to 474 s each on 16 vCPUs (AMD EPYC).", "r²SCAN+rVV10 points that settle a saddle, and its search for lower states, in the DFT code, 2 runs (65 atoms): 501 to 663 s each on 16 vCPUs (AMD EPYC).", "r²SCAN+rVV10 single point of a clean slab, with the search for lower states, in the DFT code (64 atoms): 299 s on 16 vCPUs (AMD EPYC).", "r²SCAN+rVV10 states of a free atom in the DFT code (1 atoms): 25 s on 8 vCPUs (AMD EPYC).", "r²SCAN+rVV10 single points for the adatom's vibrations in the DFT code, 2 runs (65 atoms): 433 to 447 s each on 16 vCPUs (AMD EPYC).", "PBEsol relaxation of a bulk metal in the DFT code (1 atoms): 7 s on 8 vCPUs (AMD EPYC).", "PBEsol relaxation of a clean slab, 2 runs (64 atoms): 18 to 185 s each on 16 vCPUs (AMD EPYC).", "PBEsol single point of a clean slab, with the search for lower states, in the DFT code (64 atoms): 193 s on 16 vCPUs (AMD EPYC).", "PBEsol states of a free atom in the DFT code (1 atoms): 10 s on 8 vCPUs (AMD EPYC).", "PBEsol points that settle a minimum, and its search for lower states, in the DFT code, 2 runs (65 atoms): 229 to 290 s each on 16 vCPUs (AMD EPYC).", "PBEsol points that settle a saddle, and its search for lower states, in the DFT code, 2 runs (65 atoms): 447 to 558 s each on 16 vCPUs (AMD EPYC).", "RPBE relaxation of a bulk metal in the DFT code (1 atoms): 7 s on 8 vCPUs (AMD EPYC).", "RPBE relaxation of a clean slab, 2 runs (64 atoms): 19 to 195 s each on 16 vCPUs (AMD EPYC).", "RPBE single point of a clean slab, with the search for lower states, in the DFT code (64 atoms): 187 s on 16 vCPUs (AMD EPYC).", "RPBE states of a free atom in the DFT code (1 atoms): 9 s on 8 vCPUs (AMD EPYC).", "RPBE points that settle a minimum, and its search for lower states, in the DFT code, 2 runs (65 atoms): 277 to 325 s each on 16 vCPUs (AMD EPYC).", "RPBE points that settle a saddle, and its search for lower states, in the DFT code, 2 runs (65 atoms): 363 to 502 s each on 16 vCPUs (AMD EPYC)."]}